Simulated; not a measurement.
{"formula": "CoPdAu", "space_group": "P4/nmm", "property": "electric field gradients and quadrupole couplings", "method": {"name": "r²SCAN", "program": "dft", "known_error": "These runs use the DFT code's usual PAW data, as the ground state did."}, "notes": ["The gradients are for atoms at rest. Vzz is the tensor's principal value of largest size. A coupling is the size of eQVzz/h, for the isotope's tabulated quadrupole moment Q (Stone, IAEA, INDC(NDS)-0833, 2021).", "Spin–orbit coupling is left out, which can move the gradients at and beside Au. In our tests it moved some heavy elements' by next to nothing, and Bi's in Bi₂Se₃ by over half.", "The gradients are those of the magnetic state, whose order, uneven filling of the orbitals or slight distortion can give a site a gradient or an asymmetry that the structure's symmetry forbids. Where it makes a site's atoms differ, the largest is given. An NQR line leaves out the hyperfine field of that order, which would split it.", "The remaining notes are on the crystal's structure and ground state.", "r²SCAN puts the magnetic metals Cr, Fe and Co too low in energy beside many of their compounds, so one that has been made can seem unstable, most of all where that element is among its competing phases.", "r²SCAN can give a metal moments that are too large, or that the real one lacks, and can choose the wrong order."], "caution": "Some of these results are doubtful; see the notes after them.", "values": {"sites": {"Co": {"Vzz_1e21_V_per_m2": 0.89, "asymmetry": 0.0, "isotope": "59Co", "quadrupole_coupling_size_MHz": 9.05, "highest_NQR_line_MHz": 1.94}, "Pd": {"Vzz_1e21_V_per_m2": null}, "Au": {"Vzz_1e21_V_per_m2": 0.82, "asymmetry": 0.0, "Vzz_axis": "along c", "isotope": "197Au", "quadrupole_coupling_size_MHz": 10.8, "highest_NQR_line_MHz": 5.42}}}, "structure": {"origin_choice": 2, "cell": {"a": 2.909, "c": 10.386}, "sites": [["Co", "2c", 0.25, 0.25, 0.0574], ["Pd", "2c", 0.25, 0.25, 0.7879], ["Au", "2c", 0.25, 0.25, 0.4008]], "relaxed_in": "r²SCAN", "starting_structure": "a calculated one from the Alexandria database"}, "ground_state": {"method": "r²SCAN", "program": "dft", "energy_above_hull_meV_per_atom": 53, "magnetic_order": "ferromagnetic", "kind_of_order_is_decided_in_this_method": false}, "notes_on_the_results": {"notes": ["In 10²¹ V/m², Vzz comes out as +0.08 (asymmetry 0.00) at Pd. That isn't given as a value, since it changes much with the k-points.", "At Au, a coarser mesh of k-points changes the gradient by 11%.", "By Löwdin's projections in the DFT code, Au's d orbitals hold 9.76 electrons, and dxy + dx²−y² − (dxz + dyz)/2 − dz² is 0.00, with z along the axis of Vzz. These counts move charge from anions to cations, so they compare only between sites with like neighbours, and to about 0.03 electron. A positive imbalance makes Vzz more positive, but uneven p orbitals, which aren't counted, often outweigh it.", "The gradient at Au is less sure than the known error says. Those of linear gold(I) were 11 to 38% too small, and those of square-planar gold(III) up to 1.9 mm/s off, most of all where the measured one is near zero.", "At Co, a coarser mesh of k-points may change the gradient by up to a quarter, or by 0.04 × 10²¹ V/m² where it is small.", "The remaining notes are on the crystal's structure and ground state.", "The magnetic order is undecided, since the lowest states are too close to rank with confidence."]}, "run_times": {"this_property": ["r²SCAN single point with electric field gradients (6 atoms, 4,410 k-points, spin-polarised): 58 s on 16 vCPUs (Intel Xeon).", "r²SCAN single point with electric field gradients on a coarser k-mesh as a check (6 atoms, 2,048 k-points, spin-polarised): 2.8 min on 4 vCPUs (Intel Xeon).", "r²SCAN single point (6 atoms, 1,152 k-points, spin-polarised): 2.0 min on 4 vCPUs (AMD EPYC).", "Together these used 35 vCPU-minutes."]}}